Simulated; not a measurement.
{"formula": "FeCoRh", "space_group": "I4mm", "property": "Bader charges", "method": {"name": "r²SCAN, with Bader's analysis of the density", "program": "our DFT code", "known_error": "In our tests on over 100 crystals, our DFT code's and VASP's mean charges of an element differed by 0.01 e in the median, and by about 0.3 e at most, in perchlorates, where our DFT code's match a calculation with all the electrons."}, "notes": ["A Bader charge is not an oxidation state: in a salt it's usually smaller, and in an alloy it also counts how the atoms share the space.", "Our own script averages the atoms' charges, and gives any maximum of the density on a bond between two like atoms of a non-metal or metalloid to those atoms.", "Electrons between the atoms, as in an electride, count as an atom's unless the density has a maximum there.", "The remaining notes are on the crystal's structure and ground state.", "r²SCAN puts the magnetic metals Cr, Fe and Co too low in energy beside many of their compounds, so one that has been made can seem unstable, most of all where that element is among its competing phases.", "r²SCAN can give a metal moments that are too large, or that the real one lacks, and can choose the wrong order."], "caution": "The crystal's structure or ground state is in some doubt; see the notes after the results.", "structure": {"cell": {"a": 2.9, "c": 8.923}, "sites": [["Fe", "2a", 0, 0, 0], ["Co", "2a", 0, 0, 0.3504], ["Rh", "2a", 0, 0, 0.6721]], "relaxed_in": "r²SCAN", "starting_structure": "a calculated one from the Alexandria database"}, "values": {"mean_charges_e": {"Fe": 0.48, "Co": 0.08, "Rh": -0.56}, "mean_basin_volumes_Å3": {"Fe": 10.4, "Co": 11.2, "Rh": 15.9}}, "ground_state": {"method": "r²SCAN", "program": "our DFT code", "energy_above_hull_meV_per_atom": 8, "magnetic_order": "ferromagnetic"}, "notes_on_the_results": {"notes": ["The remaining notes are on the crystal's structure and ground state.", "The ground state leaves out spin–orbit coupling, which is strong on Rh, and can change or remove the moments, and with them the order and any gap."]}, "run_times": {"this_property": ["Our DFT code, r²SCAN single point with Bader charges (3 atoms, 6,561 k-points, spin-polarised): 2.9 min on 4 vCPUs (Intel Xeon)."]}}